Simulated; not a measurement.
{"formula": "Ca3Ru4Ga4", "space_group": "I-43m", "property": "plasma frequency and Fermi velocity", "method": {"name": "r²SCAN", "program": "The DFT code and BoltzTraP2 26.3.1", "known_error": "In our tests on 28 metals, its plasma frequencies missed the measured ones by 13% in the median and were mostly too high, most of all in the magnets Fe and FeSn, at 1.7 and 2.6 times the measured."}, "notes": ["BoltzTraP2 interpolated the bands from 104 irreducible k-points. The sums over the Fermi surface are at 300 K, without spin–orbit coupling. The plasma frequency is Drude's, unscreened. All electrons are taken to have one mean free path λ, which isn't calculated. Correlations that make electrons heavier are left out."], "structure": {"cell": {"a": 7.624}, "sites": [["Ca", "6b", 0, 0.5, 0.5], ["Ru", "8c", 0.1218, 0.1218, 0.1218], ["Ga", "8c", 0.3044, 0.3044, 0.3044]], "relaxed_in": "r²SCAN", "starting_structure": "a calculated one from the Open Quantum Materials Database"}, "values": {"plasma_frequency_eV": 1.75, "rms_fermi_velocity_1e5_m_per_s": 2.93, "resistivity_times_mean_free_path_1e-16_ohm_m2": 49.4}, "ground_state": {"method": "r²SCAN", "program": "dft", "energy_above_hull_meV_per_atom": 14, "magnetic_order": "none"}, "notes_on_the_results": {"notes": ["On their own k-mesh, these sums have 0.27 states per eV and atom at the Fermi level."]}, "run_times": {"this_property": ["r²SCAN single point with band energies, 2 runs (11 atoms, 6×6×6 k-mesh): 19 s (bands at 20 k-points) and 26 s (bands at 47 k-points) on 4 vCPUs (AMD EPYC).", "r²SCAN single point with band energies, 3 runs (11 atoms, 6×6×6 k-mesh): from 17 s (bands at 104 k-points) to 39 s (bands at 320 k-points) on 16 vCPUs (AMD EPYC), summing to 83 s.", "BoltzTraP2, band interpolation and Boltzmann transport, 3 runs (11 atoms): from 3 s (6 bands, 20 irreducible k-points) to 4 s (9 bands, 104 irreducible k-points) on 4 vCPUs (Intel Xeon), summing to 10 s.", "Together these used 26 vCPU-minutes."]}}